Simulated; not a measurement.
{"formula": "K2NaInAs2", "space_group": "Ibam", "property": "Bader charges", "method": {"name": "r²SCAN+rVV10, with Bader's analysis of the density", "program": "our DFT code", "known_error": "In our tests on over 100 crystals, our DFT code's and VASP's mean charges of an element differed by 0.01 e in the median, and by about 0.3 e at most, in perchlorates, where our DFT code's match a calculation with all the electrons."}, "notes": ["A Bader charge is not an oxidation state: in a salt it's usually smaller, and in an alloy it also counts how the atoms share the space.", "Our own script averages the atoms' charges, and gives any maximum of the density on a bond between two like atoms of a non-metal or metalloid to those atoms.", "The remaining notes are on the crystal's structure and ground state.", "A real form can lie above another if it is made at high pressure or temperature. DFT can also misrank two forms, as r²SCAN puts rutile above anatase, and hcp Co above bcc.", "The gap in r²SCAN+rVV10 is typically 20 to 30% too narrow, by our tests."], "caution": "The crystal's structure or ground state is in some doubt; see the notes after the results.", "values": {"mean_charges_e": {"K": 0.76, "Na": 0.79, "In": 0.63, "As": -1.47}, "mean_basin_volumes_Å3": {"K": 24.1, "Na": 10.0, "In": 22.3, "As": 45.8}}, "structure": {"cell": {"a": 6.72, "b": 15.215, "c": 6.738}, "sites": [["K", "8j", 0.2385, 0.175, 0], ["Na", "4a", 0, 0, 0.25], ["In", "4b", 0.5, 0, 0.25], ["As", "8j", 0.2192, 0.398, 0]], "relaxed_in": "r²SCAN+rVV10", "starting_structure": "a measured one from the Crystallography Open Database"}, "ground_state": {"method": "r²SCAN+rVV10", "program": "our DFT code", "energy_above_hull_meV_per_atom": 9, "magnetic_order": "none"}, "notes_on_the_results": {"notes": ["The remaining notes are on the crystal's structure and ground state.", "The crystal lies 9 meV per atom above another structure of this formula, one built by analogy with a form of K₂LiInAs₂, in space group Cmce."]}, "run_times": {"this_property": ["Our DFT code, r²SCAN+rVV10 single point with Bader charges (12 atoms, 120 k-points): 33 s on 4 vCPUs (AMD EPYC)."]}}